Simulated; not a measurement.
{"formula": "Mg3Ga2Sn2", "space_group": "C2/m", "property": "relaxed structure and formation energy", "method": {"name": "r²SCAN", "program": "dft", "known_error": "On alloys and other crystals with few anions or none in our tests, it missed measured formation enthalpies by 0.05 eV per atom and volumes by 1.5% on average. Its competing phases and elements may have used any of our builds. Put on one zero, their energies agreed within 0.13 meV per atom in nine of ten, but about one magnetic run in fifty ended in another state."}, "notes": ["A learned potential took the relaxation's first steps, and DFT finished it. No distortion of lower symmetry was looked for, except any that an order of spins or orbitals brings, so the crystal may be unstable against one.", "The values with spin–orbit coupling rest on a further run, with no atom moved. All the others leave it out.", "The hull is built from a list of measured and predicted phases of these elements, in the same method. Most of those were relaxed by a learned potential and then loosely by DFT, which in a few left the potential's cell as it was.", "The states at the Fermi level are averaged over about 0.1 eV.", "A label such as Mg1 counts that element's sites, in the structure's order.", "The formation energy is relative to hcp Mg, α-Ga and grey Sn.", "Our list of phases has no other structure of this formula, so none was compared.", "r²SCAN puts grey tin, the reference for Sn, about 0.1 eV per atom too far below white tin, the metal (against the real difference in Mehl et al., arXiv:2010.07168). So a metal's formation energy can be about 0.1 eV too high for each Sn atom, as our fit to measured intermetallics also finds, with a wide scatter. That changes its energy above the hull only where elemental Sn is a competing phase."], "values": {"formation_energy_eV_per_atom": -0.088, "energy_above_hull_meV_per_atom": 90, "cohesive_energy_eV_per_atom": 2.56, "band_gap_eV": 0.0, "states_at_fermi_level_per_eV_per_atom": 0.29, "unenhanced_sommerfeld_coefficient_mJ_per_K2_per_mol_of_atoms": 0.68, "density_g_per_cm3": 4.6, "volume_Å3_per_atom": 23.21, "magnetic_order": "none", "formation_energy_with_spin_orbit_eV_per_atom": -0.089, "band_gap_with_spin_orbit_eV": 0.0, "states_at_fermi_level_with_spin_orbit_per_eV_per_atom": 0.29, "dimensions_of_bonding": 3, "is_polar": false, "nearest_neighbours_Å": {"Ga–Ga": 2.62, "Ga–Sn": 2.76, "Mg–Sn": 2.87, "Mg–Ga": 2.92}, "neighbours": {"Mg1": "4 Ga (2 at 2.92 and 2 at 2.96 Å) and 4 Sn at 3.02 Å", "Mg2": "4 Sn (1 at 2.87, 1 at 2.99 and 2 at 3.05 Å), 3 Ga (2 at 3.02 and 1 at 3.07 Å) and 4 Mg (2 at 3.39 and 2 at 3.63 Å)", "Ga": "1 Ga at 2.62 Å, 2 Sn at 2.76 Å and 5 Mg at 2.92 to 3.07 Å", "Sn": "2 Ga at 2.76 Å and 6 Mg at 2.87 to 3.05 Å"}, "lowest_mixture_of_other_formulas": [{"formula": "Mg2Sn", "space_group": "Fm-3m", "share_of_atoms": 0.471, "formation_energy_eV_per_atom": -0.26, "structure_is_from": "the Materials Project"}, {"formula": "Mg2Ga5", "space_group": "I4/mmm", "share_of_atoms": 0.4, "formation_energy_eV_per_atom": -0.137, "structure_is_from": "the Materials Project"}, {"formula": "Sn", "share_of_atoms": 0.129}], "energy_above_that_mixture_meV_per_atom": 90}, "structure": {"cell": {"a": 14.397, "b": 4.293, "c": 5.261, "beta": 92.54}, "sites": [["Mg", "2a", 0, 0, 0], ["Mg", "4i", 0.2804, 0, 0.2686], ["Ga", "4i", 0.0911, 0, 0.5156], ["Sn", "4i", 0.3696, 0, 0.7922]], "relaxed_in": "r²SCAN", "before_relaxation": {"source": "a calculated one from the Alexandria database", "space_group": "C2/m", "cell": {"a": 14.579, "b": 4.417, "c": 5.166, "beta": 93.55}, "sites": [["Mg", "2a", 0, 0, 0], ["Mg", "4i", 0.2734, 0, 0.2608], ["Ga", "4i", 0.0943, 0, 0.5371], ["Sn", "4i", 0.3739, 0, 0.7922]]}}, "notes_on_the_results": {"notes": ["No moments survive from a start with parallel spins.", "Its electrons could fill whole bands, but these overlap the next by at least 1.52 eV."]}, "run_times": {"relaxation_and_ground_state": ["The learned potential PET-MAD, first guess at the structure, which DFT may not use (7 atoms): 11 s on 4 vCPUs (Intel Xeon).", "r²SCAN single point, 3 runs (7 atoms): from 13 s (192 k-points, light settings) to 22 s (192 k-points, spin-polarised, light settings) on 4 vCPUs (Intel Xeon), summing to 50 s.", "r²SCAN single point (7 atoms, 576 k-points): 11 s on 16 vCPUs (Intel Xeon).", "r²SCAN relaxation, 2 runs (7 atoms): 16 s (576 k-points, 5 steps) and 24 s (240 k-points, 7 steps) on 16 vCPUs.", "r²SCAN single point with band energies (7 atoms, 270 k-points, bands at 396 k-points): 5 s on 16 vCPUs (AMD EPYC).", "r²SCAN single point with density of states (7 atoms, 120 k-points, 960-point k-mesh for the density of states): 4 s on 16 vCPUs (AMD EPYC).", "r²SCAN+SOC single point with density of states (7 atoms, 120 k-points, 960-point k-mesh for the density of states): 14 s on 16 vCPUs (AMD EPYC).", "Together these used 24 vCPU-minutes."]}}